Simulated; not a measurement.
{"formula": "MnCr2Se4", "space_group": "C2/m", "property": "dielectric response", "method": {"name": "r²SCAN finite displacements for the vibrations and the Born charges, by forces and Berry phases, and PBEsol+U (U = 2.8 eV on Cr and 3.9 eV on Mn) perturbation theory for the electronic permittivity, at 0 K, in its magnetic order and averaged over that order's domains", "program": "dft", "known_error": "In our tests on magnetic insulators, nearly all with a U, PBEsol's electronic permittivity on its own structures was typically 17% above the measured one (17 crystals, whose mean errors ran from 5 to 40%), and in CrN, where it stood in as it does here, both permittivities were about 35% above those of one measured film."}, "notes": ["The indices and the reflectance, at normal incidence, hold well below the gap and above the vibrations, and the polarisability is by Clausius and Mossotti's relation. A single permittivity is a mean over directions, and the single index and the reflectance follow from the mean electronic permittivity. The principal indices are listed lowest first, and the birefringence is their spread.", "Tensors have x along a and y in the plane of a and b, and a Born tensor is that of the atom at its site's listed position, with a row for each direction of the field. An element's sites are numbered in the structure's order.", "The listed frequencies are harmonic, at Γ and transverse, with each degenerate set given once. Stability away from Γ wasn't calculated.", "The remaining notes are on the crystal's structure and ground state.", "A real form can lie above another if it is made at high pressure or temperature. DFT can also misrank two forms, as r²SCAN puts rutile above anatase, and hcp Co above bcc.", "r²SCAN can choose the wrong magnetic order, or give one to a crystal that really has none."], "caution": "Some of these results are doubtful; see the notes after them.", "structure": {"cell": {"a": 13.728, "b": 3.69, "c": 6.399, "beta": 117.77}, "sites": [["Mn", "2a", 0, 0, 0], ["Cr", "4i", 0.2565, 0, 0.2681], ["Se", "4i", 0.132, 0, 0.461], ["Se", "4i", 0.3635, 0, 0.0272]], "relaxed_in": "r²SCAN", "starting_structure": "a calculated one from the Materials Project"}, "values": {"static_permittivity": 19.4, "electronic_permittivity": 14.1, "ionic_permittivity": 5.24, "refractive_index": 3.76, "principal_refractive_indices": [3.474, 3.856, 3.924], "birefringence": 0.45, "reflectance_below_the_gap": 0.336, "electronic_polarisability_Å3_per_formula_unit": 27.9, "static_permittivity_tensor": [[17.6, 0, 0.3], [0, 21.6, 0], [0.3, 0, 18.9]], "electronic_permittivity_tensor": [[12.5, 0, -1.0], [0, 15.4, 0], [-1.0, 0, 14.5]], "born_charges_e": [{"site": "Mn", "mean": 2.89, "tensor": [[3.44, 0, 1.15], [0, 2.64, 0], [1.02, 0, 2.58]]}, {"site": "Cr", "mean": 2.32, "tensor": [[1.58, 0, -0.69], [0, 2.88, 0], [-0.71, 0, 2.48]]}, {"site": "Se1", "mean": -1.53, "tensor": [[-1.05, 0, -0.12], [0, -1.51, 0], [0.03, 0, -2.03]]}, {"site": "Se2", "mean": -2.23, "tensor": [[-2.26, 0, 0.23], [0, -2.69, 0], [0.16, 0, -1.75]]}], "infrared_active_frequencies_cm-1": [97, 124, 143, 156, 167, 205, 245, 246, 279], "permittivity_that_each_adds": [0.39, 0.07, 0.86, 0.75, 0.67, 0.48, 1.01, 0.94, 0.09], "other_optical_frequencies_cm-1": [108, 116, 144, 148, 167, 187, 237, 241, 273], "highest_polar_longitudinal_frequency_cm-1": 284}, "ground_state": {"method": "r²SCAN", "program": "dft", "energy_above_hull_meV_per_atom": 27, "magnetic_order": "antiferromagnetic"}, "notes_on_the_results": {"notes": ["Perturbation theory here doesn't take r²SCAN with spin, so the electronic permittivity is PBEsol+U's, on the same structure. HSE06 gave no electronic permittivity. The response to a field didn't converge with the k-points of our usual mesh, and no finer one was run. So PBEsol stood in for HSE06, with a U of 2.8 eV on Cr and 3.9 eV on Mn. In our tests PBEsol+U's value was 8 to 34% above HSE06's in seven magnets, and 81% in one with a narrow gap, so it doesn't compare well with another crystal's in HSE06.", "Of the 5.24 that the ions add to the mean permittivity, 1.01 comes from the vibration at 245 cm⁻¹ (kinetic energy 64% Cr and 32% Se), 0.94 from that at 246 cm⁻¹ (69% Cr and 30% Se) and 0.86 from that at 143 cm⁻¹ (53% Mn and 45% Se). The lowest vibration that adds 0.1 or more is at 97 cm⁻¹ (72% Mn and 20% Se), and adds 0.39. The polar vibrations' mean frequency, weighted by what each adds and taken over inverse squares, is 167 cm⁻¹.", "The lowest optical vibration's kinetic energy is 72% Mn and 20% Se, and the highest one's 76% Cr and 20% Se.", "With so narrow a gap the electronic permittivity can be far off.", "The structure's symmetry forbids piezoelectricity.", "For comparison, the crystal was relaxed again and calculated wholly in PBEsol, with a U of 2.8 eV on Cr and 3.9 eV on Mn. Its volume there is 0.3% larger. That gives a mean electronic permittivity of 14.08 and a static one of 18.3, with the lowest vibration at 98 cm⁻¹. That relaxation, and any run in PBEsol with phonons or Berry phases, count in this record's times, but not in its values.", "A separate calculation in HSE06, on the structure that is given, and free to go on to a finer k-mesh, gave a mean electronic permittivity of 10.04. HSE06 was usually the nearer to measurement in our tests on magnets, so this record's electronic permittivity and indices may be too high by more than its known error says. But with so narrow a gap HSE06's can be far off too.", "The remaining notes are on the crystal's structure and ground state.", "The crystal lies 27 meV per atom above another structure of this formula, one built by analogy with a form of MnCr₂S₄, in space group Fd-3m.", "A non-collinear magnetic order, of which none was calculated, is likely to be lower.", "In its magnetic order, a distortion shifts atoms by up to 0.03 Å, which is averaged out in the structure that is given.", "Without a U, the gap in r²SCAN of a compound with moments on an open d shell can be several times too narrow."]}, "run_times": {"this_property": ["r²SCAN finite-difference Γ-point phonons with their ground state (14 atoms, 84 k-points, spin-polarised): 27 min on 16 vCPUs (AMD EPYC).", "r²SCAN single point with Berry-phase polarisation, 29 runs (14 atoms, 180 k-points, spin-polarised): 3.0 to 6.2 min each on 16 vCPUs (AMD EPYC), summing to 2.1 h.", "HSE06 single point (14 atoms, 30 k-points, spin-polarised): 52 s on 16 vCPUs (AMD EPYC).", "HSE06 DFPT permittivity and Born charges with their ground state (14 atoms, 30 k-points, spin-polarised): 54 min on 32 vCPUs (AMD EPYC).", "PBEsol+U single point, 6 runs (14 atoms, spin-polarised): from 7 s (24 k-points, light settings) to 61 s (120 k-points) on 4 vCPUs (AMD EPYC), summing to 2.0 min.", "PBEsol+U single point, 2 runs (14 atoms, spin-polarised): 20 s (120 k-points) and 21 s (192 k-points) on 16 vCPUs (AMD EPYC).", "PBEsol+U search for the lowest filling of the orbitals, 2 runs (14 atoms, 8 k-points, spin-polarised, light settings): 31 to 48 s each on 4 vCPUs (AMD EPYC).", "PBEsol+U single point with band energies, 8 runs (14 atoms, 120 k-points, spin-polarised): from 21 s (bands at 10 k-points) to 59 s (bands at 151 k-points) on 16 vCPUs (AMD EPYC), summing to 4.9 min.", "PBEsol+U DFPT permittivity and Born charges with their ground state (14 atoms, 120 k-points, 1,296-point k-mesh for the field's response in a reduced basis, spin-polarised): 25 min on 32 vCPUs (Intel Xeon).", "PBEsol+U relaxation (14 atoms, 72 k-points, spin-polarised, 5 steps): 20 s on 16 vCPUs (AMD EPYC).", "PBEsol+U DFPT Γ-point phonons, permittivity and Born charges with their ground state (14 atoms, 120 k-points, 1,296-point k-mesh for the field's response in a reduced basis, spin-polarised): 34 min on 32 vCPUs (Intel Xeon).", "Together these used 103 vCPU-hours."]}}